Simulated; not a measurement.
{"formula": "CuPdO3", "space_group": "Cmc2_1", "property": "magnetic ground state among collinear orders", "method": {"name": "r²SCAN", "program": "dft", "known_error": "On oxides and halides that come out as metals without a U in our tests, it told rightly whether a magnet has a net moment or is an antiferromagnet in 25 of 44, and gave moments to 32 of 38 that have no magnetic order. Its competing phases and elements may have used any of our builds. Put on one zero, their energies agreed within 0.13 meV per atom in nine of ten, but about one magnetic run in fifty ended in another state."}, "notes": ["The moments are spins alone, and a site's is that within a sphere whose radius is about 0.4 of its atom's shortest bond.", "A label such as O1 counts that element's sites, in the structure's order.", "r²SCAN binds monovalent Cu in oxides too weakly against divalent Cu and the metal, by about 0.1 eV for each Cu atom in our test against measurement. So it makes Cu₂O unstable against CuO and Cu, though the real one is stable.", "Without a U, r²SCAN can turn an insulating oxide or halide with moments into a metal.", "r²SCAN can give a metal moments that are too large, or that the real one lacks, and can choose the wrong order."], "caution": "Some of these results are doubtful; see the notes after them.", "values": {"magnetic_order": "ferromagnetic", "kind_of_order_is_decided_in_this_method": true, "net_moment_μB_per_formula_unit": 1.0, "magnetisation_T": 0.22, "site_moments_μB": {"Cu": 0.63, "Pd": -0.05, "O1": 0.15, "O3": 0.27}, "spin_polarisation_at_fermi_level_percent": -99, "whole_band_gap_of_the_insulating_spin_eV": 0.39, "list_of_orders": [{"order": "parallel spins", "energy_meV_per_magnetic_atom": 0}, {"order": "spins opposed in none of the Cu–Cu pairs at 2.53 Å, none at 3.06 Å, none at 3.97 Å, all at 6.94 Å and all at 7.16 Å", "energy_meV_per_magnetic_atom": 7.2}, {"order": "spins opposed in none of the Cu–Cu pairs at 2.53 Å, half at 3.06 Å, half at 3.97 Å, 1/4 at 6.94 Å and 1/4 at 7.16 Å", "energy_meV_per_magnetic_atom": 35}, {"order": "spins opposed in all of the Cu–Cu pairs at 2.53 Å, all at 3.06 Å, none at 3.97 Å, half at 6.94 Å and half at 7.16 Å", "energy_meV_per_magnetic_atom": 37}]}, "structure": {"cell": {"a": 3.057, "b": 13.995, "c": 4.87}, "sites": [["Cu", "4a", 0, 0.0243, 0], ["Pd", "4a", 0, 0.3272, 0.0126], ["O", "4a", 0, 0.1094, 0.3109], ["O", "4a", 0, 0.2158, 0.75], ["O", "4a", 0, 0.447, 0.2405]], "relaxed_in": "r²SCAN", "starting_structure": "a calculated one from the Alexandria database"}, "ground_state": {"method": "r²SCAN", "program": "dft", "energy_above_hull_meV_per_atom": 80}, "notes_on_the_results": {"notes": ["By their coarse meshes of k-points, the list's energies can be several meV off.", "The polarisation is averaged over about 0.1 eV, and is negative since it favours the minority spin.", "Another structure of this formula, one from Alexandria in space group Cmmm, lies 80 meV per atom below the crystal.", "This is the lowest state found from 13 collinear starts. The list's distances and energies, per Cu, are from rougher runs with fewer k-points, on the structure relaxed from parallel spins. With the full k-points, and relaxed only where that promised a gain, the best other state lies 7.2 meV per Cu higher. The list leaves out further states, from +40 up.", "It is a half-metal, with its gap in the majority spin."]}}